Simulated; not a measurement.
{"formula": "Li(H2SeO3)(HSeO3)", "space_group": "Pc", "property": "relaxed structure and ground state", "method": {"name": "PBEsol", "program": "VASP 6.6.1", "in_general": "The crystal is relaxed with density functional theory in VASP, a plane-wave PAW code, using PBEsol, a GGA functional, with spin. DFT starts from a learned potential's guess (PET-MAD or PET-OMat) where that lies near the starting structure, and from the starting structure too where the guess goes far. A few collinear magnetic orders are tried wherever a moment survives, and the relaxation keeps the starting symmetry unless such an order lowers it. All this is at 0 K, for perfectly ordered crystals, without zero-point energy, spin–orbit coupling, a Hubbard U or long-range dispersion forces. VASP gives the energies, forces and stresses, and our own optimiser moves the atoms and the cell, with the stress corrected for the finite cutoff."}, "structure": {"cell": {"a": 5.458, "b": 7.897, "c": 6.989, "beta": 122.41}, "sites": [["Li", "2a", 0, 0.2437, 0], ["H", "2a", 0.0203, 0.3861, 0.6166], ["H", "2a", 0.5051, 0.2344, 0.5436], ["H", "2a", 0.9187, 0.141, 0.3394], ["Se", "2a", 0.3433, 0.1032, 0.7735], ["Se", "2a", 0.6168, 0.391, 0.2268], ["O", "2a", 0.0828, 0.0261, 0.5146], ["O", "2a", 0.1816, 0.2774, 0.805], ["O", "2a", 0.4139, 0.2867, 0.3034], ["O", "2a", 0.5865, 0.2066, 0.7123], ["O", "2a", 0.8062, 0.2234, 0.1931], ["O", "2a", 0.901, 0.4779, 0.4843]], "relaxed_in": "PBEsol", "starting_structure": "a measured one, of the deuterated compound, from the Crystallography Open Database", "before_relaxation": {"space_group": "Pc", "cell": {"a": 5.447, "b": 7.903, "c": 7.148, "beta": 122.41}, "sites": [["Li", "2a", 0, 0.2433, 0], ["H", "2a", 0.0133, 0.3876, 0.6077], ["H", "2a", 0.4988, 0.2275, 0.5542], ["H", "2a", 0.9005, 0.1484, 0.3247], ["Se", "2a", 0.3295, 0.1008, 0.7674], ["Se", "2a", 0.6189, 0.3946, 0.2291], ["O", "2a", 0.0779, 0.0248, 0.519], ["O", "2a", 0.1717, 0.2737, 0.7975], ["O", "2a", 0.4168, 0.2912, 0.299], ["O", "2a", 0.5755, 0.2012, 0.7121], ["O", "2a", 0.8042, 0.2299, 0.1921], ["O", "2a", 0.9005, 0.4781, 0.4757]]}}, "values": {"volume_Å3_per_atom": 10.6, "density_g_per_cm3": 3.45, "formation_energy_eV_per_atom": -1.133, "band_gap_eV": 4.33, "least_direct_gap_eV": 4.37, "magnetic_order": "none"}, "measured": ["Measured at an unlisted temperature: a = 5.447 Å, b = 7.903 Å, c = 7.148 Å and β = 122.41° (Liminga and Tellgren, Acta Crystallographica B 38, 1551, 1982; COD 2107041). That crystal had deuterium in place of hydrogen. The relaxed volume is 2.1% smaller. In the measured cell, the relaxed fractional coordinates put every atom within 0.12 Å of its measured place."], "notes_on_the_results": {"notes": ["Relaxed Li(H₂SeO₃)(HSeO₃): space group Pc, 24 atoms in the primitive cell, 10.60 Å³ per atom, 3.45 g/cm³", "Neighbours: Li has 6 O at 2.09 to 2.25 Å [LiO₆ octahedron, angles 85 to 93°]. H1 and H3 have 2 O (1 at 1.08 and 1 at 1.40 to 1.42 Å) (172 to 175° apart). H2 has 1 O at 1.04 Å, and faces 1 O at 1.53 Å (O–H···O 174°). Se1 and Se2 have 3 O at 1.68 to 1.79 Å [SeO₃ trigonal pyramid]. O1, O2 and O3 have 1 H at 1.40 to 1.53 Å, 1 Se at 1.68 to 1.71 Å and 1 Li at 2.09 to 2.17 Å. O4, O5 and O6 have 1 H at 1.04 to 1.08 Å, 1 Se at 1.77 to 1.79 Å and 1 Li at 2.09 to 2.25 Å.", "Formation energy: −1.133 eV per atom, from bcc Li (space group Im-3m), H₂ molecules, trigonal Se (space group P3_121) and O₂ molecules.", "Magnetism: no moments survive from a start with parallel spins.", "Band gap (PBEsol): 4.33 eV, indirect, from the zone-boundary point k = (0.5, 0, 0) to the zone-boundary point k = (0.5, 0.5, 0). The least direct gap is 4.37 eV, at the zone-boundary point k = (0.5, 0, 0). Here k is in the reciprocal axes of the conventional cell."]}, "run_times": {"this_calculation": ["The learned potential PET-MAD, first guess at the structure, which DFT may not use (24 atoms): 11 s on 4 vCPUs (Intel Xeon).", "VASP, PBEsol single point, 2 runs (24 atoms): 34 s (20 k-points, spin-polarised, light settings) and 61 s (80 k-points) on 32 vCPUs (AMD EPYC).", "The learned potential PET-OMat, finite-difference Hessian to precondition DFT's relaxation (24 atoms): 12 s on 4 vCPUs (Intel Xeon).", "VASP, PBEsol relaxation (24 atoms, 20 k-points, 8 steps): 2.7 min on 32 vCPUs (AMD EPYC).", "VASP, PBEsol single point with band energies (24 atoms, 40 k-points, bands at 178 k-points): 2.2 min on 32 vCPUs (AMD EPYC).", "Together these used 3.5 vCPU-hours."]}}